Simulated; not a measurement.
{"series": "Ions by the loss of X from AlCpX2, in the gas", "what_changes": "the ligand X", "about": "These values are gathered from the members' own records, and the series may have further members that aren't given here. A pair of members is compared in the methods that have both. The methods disagree on it if two put it in opposite orders, each by more than any stated margin, and it's otherwise too close to tell if one is within that margin. Signs are counted likewise. A percentage is null where the mean size is within the margin. Agreement between methods doesn't show that they're right.", "quantities": [{"quantity": "the threshold at 0 K of dissociative attachment, with the electron on what is lost, in eV", "methods_and_checks": ["A threshold is the least energy that an electron has to bring for the parts at rest, with no barrier or resonance calculated, and a negative one means that the step gives out energy. Single points in PySCF, in a triple-zeta basis with diffuse functions (quadruple zeta for CCSD(T)), on ωB97X-D3(BJ) structures, with a shared spin–orbit shift and, unless the value is vertical, zero-point energy. A member may never have been made. Each ion has the lowest form that any start reached. Other isomers weren't searched for, and may lie lower. Thresholds of attachment aren't checked against measurements."], "members": [{"member": "e⁻ + AlCpH2 → AlCpH + H⁻ (X = H)", "ωB97M-V": 2.64, "PBE0-D3(BJ)": 2.56, "r²SCAN-D4": 2.5, "B2GP-PLYP-D3(BJ)": 2.76, "CCSD(T)": 2.64}, {"member": "e⁻ + AlCpMe2 → AlCpMe + CH3⁻ (X = Me)", "ωB97M-V": 3.34, "PBE0-D3(BJ)": 3.23, "r²SCAN-D4": 3.15, "B2GP-PLYP-D3(BJ)": 3.28, "CCSD(T)": 3.24}, {"member": "e⁻ + AlCpCl2 → AlCpCl + Cl⁻ (X = Cl)", "ωB97M-V": 1.33, "PBE0-D3(BJ)": 1.2, "r²SCAN-D4": 1.18, "B2GP-PLYP-D3(BJ)": 1.29, "CCSD(T)": 1.32}], "agreement": {"margin": 0.05, "all methods": {"on_each_member's_sign": {"agree": 3, "disagree": 0}, "on_each_pair's_order": {"agree": 3, "disagree": 0}}, "PBE0-D3(BJ) against ωB97M-V": {"on_each_member's_sign": {"agree": 3, "disagree": 0}, "on_each_pair's_order": {"agree": 3, "disagree": 0}, "mean_difference": -0.107, "mean_absolute_difference_as_percent_of_the_mean_size": 4.4, "mean_absolute_difference_in_changes_between_members_as_percent_of_their_mean_size": 2.5}, "r²SCAN-D4 against ωB97M-V": {"on_each_member's_sign": {"agree": 3, "disagree": 0}, "on_each_pair's_order": {"agree": 3, "disagree": 0}, "mean_difference": -0.16, "mean_absolute_difference_as_percent_of_the_mean_size": 6.6, "mean_absolute_difference_in_changes_between_members_as_percent_of_their_mean_size": 2.5}, "B2GP-PLYP-D3(BJ) against ωB97M-V": {"on_each_member's_sign": {"agree": 3, "disagree": 0}, "on_each_pair's_order": {"agree": 3, "disagree": 0}, "mean_difference": 0.00667, "mean_absolute_difference_as_percent_of_the_mean_size": 3.0, "mean_absolute_difference_in_changes_between_members_as_percent_of_their_mean_size": 9.0}, "CCSD(T) against ωB97M-V": {"on_each_member's_sign": {"agree": 3, "disagree": 0}, "on_each_pair's_order": {"agree": 3, "disagree": 0}, "mean_difference": -0.0367, "mean_absolute_difference_as_percent_of_the_mean_size": 1.5, "mean_absolute_difference_in_changes_between_members_as_percent_of_their_mean_size": 5.0}}}, {"quantity": "the threshold at 0 K of dissociative ionisation, in eV", "methods_and_checks": ["A threshold is the least energy that an electron has to bring for the parts at rest, with no barrier or resonance calculated, and a negative one means that the step gives out energy. Single points in PySCF, in a triple-zeta basis with diffuse functions (quadruple zeta for CCSD(T)), on ωB97X-D3(BJ) structures, with a shared spin–orbit shift and, unless the value is vertical, zero-point energy. A member may never have been made. Each ion has the lowest form that any start reached. Other isomers weren't searched for, and may lie lower. The check that follows covers only the members that are marked as within it. On 16 measured thresholds of dissociative ionisation (of halomethanes, three hydrides and three carbonyls), ωB97M-V is off by a mean of 0.25 eV (2.1%), which passes the limit of 3% that was set beforehand, as do its trends."], "members": [{"member": "e⁻ + AlCpH2 → AlCpH⁺ + H + 2 e⁻ (X = H)", "ωB97M-V": 8.64, "PBE0-D3(BJ)": 8.56, "r²SCAN-D4": 8.65, "B2GP-PLYP-D3(BJ)": 8.59, "CCSD(T)": 8.72}, {"member": "e⁻ + AlCpCl2 → AlCpCl⁺ + Cl + 2 e⁻ (X = Cl)", "ωB97M-V": 10.69, "PBE0-D3(BJ)": 10.66, "r²SCAN-D4": 10.73, "B2GP-PLYP-D3(BJ)": 10.64, "CCSD(T)": 10.72}], "agreement": {"margin": 0.05, "all methods": {"on_each_member's_sign": {"agree": 2, "disagree": 0}, "on_each_pair's_order": {"agree": 1, "disagree": 0}}, "PBE0-D3(BJ) against ωB97M-V": {"on_each_member's_sign": {"agree": 2, "disagree": 0}, "on_each_pair's_order": {"agree": 1, "disagree": 0}, "mean_difference": -0.055, "mean_absolute_difference_as_percent_of_the_mean_size": 0.6, "mean_absolute_difference_in_changes_between_members_as_percent_of_their_mean_size": 2.4}, "r²SCAN-D4 against ωB97M-V": {"on_each_member's_sign": {"agree": 2, "disagree": 0}, "on_each_pair's_order": {"agree": 1, "disagree": 0}, "mean_difference": 0.025, "mean_absolute_difference_as_percent_of_the_mean_size": 0.3, "mean_absolute_difference_in_changes_between_members_as_percent_of_their_mean_size": 1.5}, "B2GP-PLYP-D3(BJ) against ωB97M-V": {"on_each_member's_sign": {"agree": 2, "disagree": 0}, "on_each_pair's_order": {"agree": 1, "disagree": 0}, "mean_difference": -0.05, "mean_absolute_difference_as_percent_of_the_mean_size": 0.5, "mean_absolute_difference_in_changes_between_members_as_percent_of_their_mean_size": 0.0}, "CCSD(T) against ωB97M-V": {"on_each_member's_sign": {"agree": 2, "disagree": 0}, "on_each_pair's_order": {"agree": 1, "disagree": 0}, "mean_difference": 0.055, "mean_absolute_difference_as_percent_of_the_mean_size": 0.6, "mean_absolute_difference_in_changes_between_members_as_percent_of_their_mean_size": 2.4}}}, {"quantity": "the threshold at 0 K of dissociative attachment, with the electron on what remains, in eV", "methods_and_checks": ["A threshold is the least energy that an electron has to bring for the parts at rest, with no barrier or resonance calculated, and a negative one means that the step gives out energy. Single points in PySCF, in a triple-zeta basis with diffuse functions (quadruple zeta for CCSD(T)), on ωB97X-D3(BJ) structures, with a shared spin–orbit shift and, unless the value is vertical, zero-point energy. A member may never have been made. Each ion has the lowest form that any start reached. Other isomers weren't searched for, and may lie lower. Thresholds of attachment aren't checked against measurements."], "members": [{"member": "e⁻ + AlCpH2 → AlCpH⁻ (rearranged) + H (X = H)", "note": "AlCpH⁻ has 3 stretched or broken Al–C bonds (2.96, 3.25 Å). So this value isn't comparable with an intact ion's.", "ωB97M-V": 2.19, "PBE0-D3(BJ)": 2.13, "r²SCAN-D4": 2.25, "B2GP-PLYP-D3(BJ)": 2.14, "CCSD(T)": 2.16}, {"member": "e⁻ + AlCpCl2 → AlCpCl⁻ (rearranged) + Cl (X = Cl)", "note": "AlCpCl⁻ has 3 stretched or broken Al–C bonds (2.88, 3.09 Å). So this value isn't comparable with an intact ion's.", "ωB97M-V": 2.98, "PBE0-D3(BJ)": 3.03, "r²SCAN-D4": 3.2, "B2GP-PLYP-D3(BJ)": 2.95, "CCSD(T)": 2.97}], "agreement": {"margin": 0.05, "all methods": {"on_each_member's_sign": {"agree": 2, "disagree": 0}, "on_each_pair's_order": {"agree": 1, "disagree": 0}}, "PBE0-D3(BJ) against ωB97M-V": {"on_each_member's_sign": {"agree": 2, "disagree": 0}, "on_each_pair's_order": {"agree": 1, "disagree": 0}, "mean_difference": -0.005, "mean_absolute_difference_as_percent_of_the_mean_size": 2.1, "mean_absolute_difference_in_changes_between_members_as_percent_of_their_mean_size": 13.9}, "r²SCAN-D4 against ωB97M-V": {"on_each_member's_sign": {"agree": 2, "disagree": 0}, "on_each_pair's_order": {"agree": 1, "disagree": 0}, "mean_difference": 0.14, "mean_absolute_difference_as_percent_of_the_mean_size": 5.4, "mean_absolute_difference_in_changes_between_members_as_percent_of_their_mean_size": 20.3}, "B2GP-PLYP-D3(BJ) against ωB97M-V": {"on_each_member's_sign": {"agree": 2, "disagree": 0}, "on_each_pair's_order": {"agree": 1, "disagree": 0}, "mean_difference": -0.04, "mean_absolute_difference_as_percent_of_the_mean_size": 1.5, "mean_absolute_difference_in_changes_between_members_as_percent_of_their_mean_size": 2.5}, "CCSD(T) against ωB97M-V": {"on_each_member's_sign": {"agree": 2, "disagree": 0}, "on_each_pair's_order": {"agree": 1, "disagree": 0}, "mean_difference": -0.02, "mean_absolute_difference_as_percent_of_the_mean_size": 0.8, "mean_absolute_difference_in_changes_between_members_as_percent_of_their_mean_size": 2.5}}}]}